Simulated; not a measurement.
{"material": "amorphous SiO₂/largely crystalline HfO₂ with an oxide layer of 50% Sc and 50% W", "family": "dipole layers between amorphous silica and largely crystalline hafnia", "design": {"dopant": "W", "codopant": "Sc", "share": 50}, "added_cations_1e14_per_cm2": {"Sc": 3.63, "W": 3.63}, "method": "Learned potentials made this structure. NEP89 quenched the two films, and PET-MAD relaxed them, and then, with every mass set to 25 u, melted the middle of the stack at 5000 K, held it at 3200 K for 4.5 ps, cooled it to 1400 K in 9 ps and then to 100 K, and relaxed it. r²SCAN at 500 eV (PAW, Γ point, dipole correction) then relaxed it for up to 12 steps, towards 0.12 eV/Å. Atoms tagged 0 stayed where the potentials put them, and those tagged 2 moved as one body. The undoped stacks' and crystalline oxides' values were calculated beforehand in the DFT code, with the same PAW files. A threshold shift is the vacuum step of a blank, which is the same stack with a layer of HfO₂, less this stack's.", "check_against_measurements": "This method missed its check: for six elements, differences between mean shifts were 0.32 V off, where 0.25 was allowed and predicting no change gives 0.44. That supports a large change's direction, and not its size. The other quantities are unchecked. Measured with Sc alone, in other stacks: −0.05 V for a whole film of its oxide, with fixed charge taken out (Adachi et al., ECS Transactions 11(4), 157, 2007). No measured shift was compared for W.", "limits": "There is no silicon channel, gate metal or fixed charge, and the layer was put at the interface by hand. The potentials have no explicit long-range electrostatics. PET-MAD's energies favour large dipoles more than r²SCAN's do, so it probably exaggerates differences between layers. The slab's free faces can set its gap. The melt's height is fixed by an assumed volume for each oxide, which the added thickness mostly repeats.", "note": "This is one small glass. Its step scatters from glass to glass by 0.6 to 1.2 V, depending on the layer, so only the mean of many is a prediction. A state's shares are as the DFT code divides it among the atoms, and another division would give other shares.", "zero_of_the_shifts": "The blank only adds HfO₂ to HfO₂, which should shift nothing, yet its vacuum step lies 0.26 ± 0.05 V from that of the stack with no layer, for an unknown cause. So the zero of these shifts is unsure by about that much, and those from the blank were mostly more negative than the measured ones. This layer's mean shift is negative from the blank and positive from the stack with no layer, so the calculation doesn't show which way it moves a threshold.", "threshold_shift_of_all_cells_V": {"mean": -0.121, "standard_error": 0.074, "cells": 128, "mean_from_the_stack_with_no_layer": 0.144}, "r2SCAN": {"vacuum_step_hafnia_less_silica_eV": -2.028, "slab_gap_eV": 3.042, "highest_filled_state_shares": {"O": 0.96, "Si": 0.01, "Hf": 0.01, "W": 0.01, "Sc": 0.01}, "lowest_empty_state_shares": {"O": 0.39, "Si": 0.0, "Hf": 0.08, "W": 0.52, "Sc": 0.02}, "threshold_shift_V": 0.203, "largest_force_left_eV_per_angstrom": 0.081, "dopants": {"Sc": {"effective_coordination_number": 4.77, "oxygen_bond_angstrom": 2.066, "share_of_its_oxygens_on_Si": 0.3, "share_of_its_oxygens_on_Hf": 0.35}, "W": {"effective_coordination_number": 4.54, "oxygen_bond_angstrom": 1.833, "share_of_its_oxygens_on_Si": 0.11, "share_of_its_oxygens_on_Hf": 0.44}}, "Si_O_Si_bridges": 44, "oxygens_on_one_Si": 8, "O_O_bonds": 0}, "structure_from_the_learned_potentials": {"cell_angstrom": [10.5, 10.5, 30.0], "elements": "O Si O O O O O O Si Si O O O Si O O O Si O O Si O O O Si Si O Si Si Si Si O O O O O O Si Si O Si O Si O O O O O Si Si O O O Si O O O Si O O Si O Si O O Si Si O O O O O Hf O O O Hf O O O O O O O O O Hf O Hf O O O O O O O Hf O O O O O Hf O Hf O O O Hf O Hf Hf Hf O O O Hf O Hf Hf O O O Hf Hf O Hf O Hf O O Hf O O O Hf O Hf Hf Hf O Hf O O O W O W W O O O O Sc O O Sc W O O O O O Sc O O Sc O O O", "tags": "11000011000111110101000110110001100010001001010111000100100101010110100021211122221122221212212211122111121222221212111121122122212211111212211111111111111111111111111111", "positions_angstrom": [[6.341, 0.275, 19.131], [0.868, 1.058, 9.413], [7.84, 9.416, 5.805], [8.157, 5.403, 7.594], [1.144, 0.239, 6.051], [3.814, 4.537, 5.792], [6.862, 8.922, 10.329], [6.529, 0.93, 9.931], [5.002, 1.686, 6.327], [2.759, 5.348, 6.754], [5.724, 2.92, 5.581], [5.299, 2.356, 12.914], [4.365, 9.797, 9.894], [4.964, 0.786, 13.19], [7.327, 3.739, 11.762], [4.912, 7.45, 12.386], [7.448, 3.324, 9.102], [8.771, 4.433, 11.685], [1.737, 1.59, 8.173], [2.559, 8.547, 11.556], [8.158, 5.497, 5.966], [0.932, 2.723, 5.853], [3.029, 6.828, 6.173], [9.178, 4.802, 10.121], [8.088, 8.24, 11.107], [9.995, 9.21, 8.857], [9.487, 8.452, 10.241], [0.591, 2.475, 11.991], [6.322, 9.556, 6.371], [4.019, 7.942, 6.789], [8.679, 4.283, 8.644], [5.344, 5.905, 10.098], [0.538, 1.02, 12.788], [1.177, 5.092, 6.653], [6.14, 9.698, 7.988], [0.122, 8.522, 5.808], [1.54, 3.5, 12.76], [4.744, 5.787, 8.651], [5.435, 4.437, 6.036], [9.903, 0.354, 8.906], [5.762, 6.348, 11.615], [5.652, 0.36, 5.71], [0.051, 3.935, 6.431], [5.276, 4.965, 12.379], [9.838, 3.474, 7.826], [5.206, 3.102, 10.358], [8.956, 8.503, 7.844], [1.846, 0.103, 10.266], [3.143, 9.92, 10.97], [6.157, 2.355, 9.255], [4.578, 7.365, 8.225], [5.369, 8.294, 5.957], [9.338, 4.465, 5.477], [7.721, 9.858, 13.659], [8.583, 6.984, 5.566], [2.973, 9.179, 6.698], [0.602, 2.305, 10.396], [1.333, 9.26, 6.655], [5.412, 1.902, 7.872], [3.776, 0.332, 12.173], [9.041, 8.372, 6.222], [6.331, 10.42, 13.035], [1.845, 1.586, 6.554], [8.442, 8.959, 12.505], [5.596, 4.886, 7.598], [5.738, 3.497, 11.867], [5.938, 9.962, 9.555], [3.397, 1.702, 6.144], [7.361, 6.774, 11.463], [3.217, 5.222, 8.337], [0.969, 8.95, 8.212], [6.674, 5.241, 5.337], [6.457, 7.81, 24.237], [1.78, 9.664, 17.4], [10.413, 6.072, 24.61], [1.772, 0.81, 15.162], [6.438, 9.175, 17.516], [6.335, 2.696, 19.896], [2.355, 9.568, 24.657], [5.16, 9.56, 24.606], [2.674, 4.313, 22.833], [10.454, 4.324, 22.647], [8.858, 1.886, 20.632], [10.234, 2.599, 15.293], [2.356, 6.062, 24.651], [7.93, 0.814, 22.846], [6.456, 0.811, 24.233], [7.602, 9.564, 24.663], [8.032, 1.435, 18.871], [10.46, 0.815, 22.65], [10.016, 0.703, 18.641], [10.406, 2.575, 24.601], [2.679, 0.813, 22.842], [0.94, 3.342, 17.839], [5.21, 7.805, 22.648], [7.932, 7.818, 22.852], [3.006, 9.599, 18.937], [2.303, 6.827, 17.094], [8.584, 2.836, 17.494], [5.203, 4.31, 22.641], [2.35, 2.567, 24.652], [6.829, 8.284, 19.363], [5.105, 1.019, 20.487], [9.67, 8.044, 18.759], [2.31, 2.718, 19.192], [10.462, 7.829, 22.657], [3.613, 4.241, 19.166], [7.926, 4.319, 22.84], [3.794, 6.062, 23.124], [7.597, 2.564, 24.652], [9.044, 6.068, 23.136], [1.206, 4.316, 24.23], [3.053, 6.157, 18.829], [5.209, 0.806, 22.645], [9.374, 9.534, 21.089], [5.159, 6.056, 24.602], [5.37, 7.663, 20.577], [4.448, 9.955, 17.398], [0.103, 7.879, 20.562], [8.168, 6.668, 19.063], [5.155, 2.563, 24.599], [1.396, 9.581, 20.203], [4.346, 9.57, 20.874], [1.212, 7.818, 24.24], [1.206, 0.817, 24.235], [4.086, 6.08, 20.937], [3.795, 9.563, 23.129], [7.602, 6.061, 24.661], [9.039, 2.568, 23.127], [7.47, 7.285, 17.14], [10.412, 9.576, 24.621], [3.79, 2.564, 23.122], [3.995, 2.641, 21.059], [6.486, 5.836, 20.054], [4.112, 7.845, 18.993], [3.175, 9.967, 15.761], [7.564, 8.833, 14.918], [6.452, 4.312, 24.229], [0.014, 0.688, 20.596], [9.048, 9.568, 23.141], [2.68, 7.816, 22.845], [5.252, 4.264, 20.524], [1.219, 2.296, 20.641], [9.129, 6.472, 20.852], [9.42, 5.241, 18.167], [1.409, 6.751, 15.478], [1.524, 6.656, 19.861], [9.863, 4.003, 16.958], [0.01, 0.957, 14.589], [3.608, 6.02, 14.778], [10.196, 9.981, 15.554], [3.455, 1.065, 19.159], [5.1, 8.151, 15.94], [10.064, 9.584, 17.48], [10.301, 7.413, 15.834], [9.639, 3.153, 12.31], [0.164, 4.526, 13.811], [5.041, 6.378, 15.764], [4.455, 0.492, 14.693], [9.076, 4.905, 15.582], [0.99, 4.965, 15.79], [6.523, 5.86, 14.928], [9.244, 5.51, 12.793], [3.037, 7.375, 12.961], [8.033, 10.302, 17.392], [1.301, 6.324, 13.658], [8.215, 6.975, 15.298], [8.69, 0.639, 13.981], [4.808, 5.661, 17.369], [2.437, 8.339, 14.782]]}, "structure_after_r2SCAN": {"cell_angstrom": [10.5, 10.5, 30.0], "elements": "O Si O O O O O O Si Si O O O Si O O O Si O O Si O O O Si Si O Si Si Si Si O O O O O O Si Si O Si O Si O O O O O Si Si O O O Si O O O Si O O Si O Si O O Si Si O O O O O Hf O O O Hf O O O O O O O O O Hf O Hf O O O O O O O Hf O O O O O Hf O Hf O O O Hf O Hf Hf Hf O O O Hf O Hf Hf O O O Hf Hf O Hf O Hf O O Hf O O O Hf O Hf Hf Hf O Hf O O O W O W W O O O O Sc O O Sc W O O O O O Sc O O Sc O O O", "tags": "11000011000111110101000110110001100010001001010111000100100101010110100021211122221122221212212211122111121222221212111121122122212211111212211111111111111111111111111111", "positions_angstrom": [[6.565, 0.538, 18.98], [0.853, 1.089, 9.402], [7.84, 9.416, 5.805], [8.157, 5.403, 7.594], [1.144, 0.239, 6.051], [3.814, 4.537, 5.792], [6.911, 8.991, 10.39], [6.561, 0.954, 9.922], [5.002, 1.686, 6.327], [2.759, 5.348, 6.754], [5.724, 2.92, 5.581], [5.395, 2.453, 12.912], [4.397, 9.84, 9.869], [5.094, 0.877, 13.12], [7.372, 3.844, 11.746], [5.006, 7.532, 12.32], [7.448, 3.324, 9.102], [8.809, 4.544, 11.649], [1.737, 1.59, 8.173], [2.607, 8.662, 11.537], [8.158, 5.497, 5.966], [0.932, 2.723, 5.853], [3.029, 6.828, 6.173], [9.199, 4.857, 10.082], [8.117, 8.248, 11.143], [9.995, 9.21, 8.857], [9.506, 8.505, 10.282], [0.644, 2.607, 11.878], [6.322, 9.556, 6.371], [4.019, 7.942, 6.789], [8.679, 4.283, 8.644], [5.362, 5.906, 10.085], [0.682, 1.151, 12.652], [1.177, 5.092, 6.653], [6.14, 9.698, 7.988], [0.122, 8.522, 5.808], [1.623, 3.647, 12.585], [4.744, 5.787, 8.651], [5.435, 4.437, 6.036], [9.903, 0.354, 8.906], [5.811, 6.383, 11.573], [5.652, 0.36, 5.71], [0.051, 3.935, 6.431], [5.299, 5.029, 12.366], [9.838, 3.474, 7.826], [5.231, 3.129, 10.357], [8.956, 8.503, 7.844], [1.883, 0.21, 10.279], [3.196, 10.03, 10.947], [6.159, 2.365, 9.244], [4.578, 7.365, 8.225], [5.369, 8.294, 5.957], [9.338, 4.465, 5.477], [7.818, 9.991, 13.644], [8.583, 6.984, 5.566], [2.973, 9.179, 6.698], [0.546, 2.388, 10.298], [1.333, 9.26, 6.655], [5.412, 1.902, 7.872], [3.886, 0.427, 12.13], [9.041, 8.372, 6.222], [6.477, 10.545, 12.925], [1.845, 1.586, 6.554], [8.407, 8.795, 12.663], [5.596, 4.886, 7.598], [5.789, 3.576, 11.838], [5.978, 9.984, 9.554], [3.397, 1.702, 6.144], [7.41, 6.758, 11.374], [3.217, 5.222, 8.337], [0.969, 8.95, 8.212], [6.674, 5.241, 5.337], [6.682, 8.073, 24.081], [2.026, 9.873, 17.267], [10.638, 6.334, 24.455], [1.967, 0.874, 14.967], [6.724, 9.381, 17.199], [6.565, 2.962, 19.748], [2.58, 9.831, 24.502], [5.385, 9.822, 24.451], [2.899, 4.575, 22.678], [10.679, 4.586, 22.492], [9.104, 2.146, 20.511], [10.408, 2.713, 15.169], [2.581, 6.325, 24.496], [8.155, 1.076, 22.69], [6.68, 1.074, 24.078], [7.826, 9.827, 24.508], [8.252, 1.658, 18.757], [10.685, 1.077, 22.495], [10.275, 0.974, 18.508], [10.631, 2.838, 24.446], [2.904, 1.076, 22.687], [1.08, 3.539, 17.681], [5.435, 8.067, 22.493], [8.157, 8.08, 22.697], [3.258, 9.856, 18.809], [2.397, 6.988, 16.99], [8.702, 3.029, 17.327], [5.428, 4.572, 22.485], [2.574, 2.83, 24.497], [6.99, 8.506, 19.114], [5.339, 1.287, 20.318], [9.87, 8.26, 18.61], [2.504, 2.946, 18.979], [10.687, 8.092, 22.502], [3.784, 4.468, 19.015], [8.151, 4.582, 22.685], [4.019, 6.324, 22.968], [7.822, 2.827, 24.496], [9.269, 6.33, 22.981], [1.431, 4.579, 24.075], [3.198, 6.379, 18.727], [5.434, 1.069, 22.49], [9.584, 9.806, 20.931], [5.384, 6.318, 24.447], [5.574, 7.912, 20.393], [4.702, 10.101, 17.266], [0.294, 8.128, 20.413], [8.352, 6.906, 18.905], [5.38, 2.825, 24.444], [1.607, 9.815, 20.035], [4.57, 9.833, 20.712], [1.437, 8.08, 24.085], [1.431, 1.079, 24.08], [4.3, 6.321, 20.791], [4.02, 9.826, 22.974], [7.827, 6.323, 24.506], [9.264, 2.831, 22.972], [7.668, 7.451, 16.941], [10.636, 9.838, 24.466], [4.015, 2.826, 22.967], [4.237, 2.899, 20.918], [6.694, 6.094, 19.931], [4.242, 8.057, 18.881], [3.394, 9.998, 15.645], [7.555, 9.16, 15.044], [6.677, 4.574, 24.073], [0.263, 0.951, 20.449], [9.273, 9.83, 22.986], [2.905, 8.078, 22.69], [5.454, 4.511, 20.363], [1.492, 2.54, 20.48], [9.312, 6.736, 20.705], [9.575, 5.432, 18.033], [1.528, 6.877, 15.361], [1.693, 6.847, 19.789], [9.992, 4.194, 16.822], [0.213, 1.077, 14.463], [3.679, 6.07, 14.695], [10.363, 10.123, 15.456], [3.701, 1.325, 18.979], [5.065, 8.298, 15.706], [10.311, 9.825, 17.389], [10.42, 7.55, 15.671], [9.704, 3.28, 12.272], [0.271, 4.658, 13.688], [5.146, 6.522, 15.595], [4.656, 0.588, 14.637], [9.182, 5.078, 15.444], [1.096, 5.094, 15.66], [6.652, 6.112, 14.726], [9.313, 5.645, 12.72], [3.112, 7.415, 12.838], [8.308, 10.516, 17.326], [1.39, 6.433, 13.537], [8.363, 7.155, 15.089], [8.886, 0.701, 13.803], [5.016, 5.891, 17.245], [2.537, 8.428, 14.644]]}, "run_times": ["melt and quench of 2 cells with the learned potential PET-MAD, 64 runs (170 atoms): 4,254 to 5,451 s each on 4 vCPUs (AMD EPYC).", "r²SCAN relaxation, 128 runs (170 atoms): 150 to 1,060 s each on 16 vCPUs (AMD EPYC, Intel Xeon).", "HSE06 single point, 4 runs (170 atoms): 448 to 1,343 s each on 16 vCPUs (AMD EPYC, Intel Xeon)."]}